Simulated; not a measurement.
{"formula": "MnO(OH)", "space_group": "Pnma", "property": "orbital make-up of the electronic states", "method": {"name": "r²SCAN+U (U = 1.7 eV on Mn), with Löwdin's projections of the states", "program": "our DFT code", "known_error": "In our tests on eleven compounds of Cr to Ni, VASP's U, which acts on other orbitals than our DFT code's, gave the d states 1 to 9 points more of the valence edge, in one made the lowest empty state another band's, and moved the d states' centre up by up to 0.4 eV and the anion's p down by up to 0.6 in the five where those were compared, while another choice of orbitals often changes a share by 10 to 60% of itself."}, "notes": ["Our DFT code projects the states on free atoms' orbitals, made orthogonal by Löwdin's method, and our own script averages over energy, so counts and shares are approximate.", "A shell's centre is the mean energy of the middle 80% of its filled states, over all its element's atoms, and its marks are the means around their 10% and 90% points. Its count includes its share of the bonds, so a formally empty shell has one too.", "What a shell has below the lowest energy that is counted, as in the 2s bands of N, O and F, is left out, so its count can be short.", "Energies are from the valence-band top, and states are counted down to −12 eV. A shell may have gaps between its marks, so its centre is a mean and needn't be a level. Weight in a distant band can pull a mark far out, and the centre too.", "The U lowers the filled states of the shell that it acts on and raises the empty ones, so these figures depend on its size.", "The shares of the highest filled and the lowest empty state are means over any states that are degenerate with them. Those within 0.3 eV can differ, since a flatter band nearby can outweigh that state.", "The rest of the states lies in shells that aren't named, such as most elements' outer s, or in no orbital, as between the atoms. Most metals' empty p shells aren't projected on, so their neighbours' counts and shares take in part of that weight.", "The remaining notes are on the crystal's structure and ground state.", "In our tests on oxides, the gap in r²SCAN with a U missed measured ones by 0.5 eV on average, and was about as often too wide as too narrow.", "r²SCAN+U can choose the wrong magnetic order, or give one to a crystal that really has none."], "caution": "The crystal's structure or ground state is in some doubt; see the notes after the results.", "structure": {"cell": {"a": 10.763, "b": 2.882, "c": 4.565}, "sites": [["Mn", "4c", 0.1408, 0.25, 0.0531], ["O", "4c", 0.3132, 0.25, 0.8022], ["O", "4c", 0.4284, 0.25, 0.3075], ["H", "4c", 0.3934, 0.25, 0.1034]], "relaxed_in": "r²SCAN+U (U = 1.7 eV on Mn)", "starting_structure": "a measured one from the Crystallography Open Database"}, "values": {"filled_shells": {"Mn 3d": {"electrons_per_atom": 4.9, "centre_eV": -3.6, "lower_mark_eV": -5.9, "upper_mark_eV": -1.0}, "O 2p": {"electrons_per_atom": 5.1, "centre_eV": -3.88, "lower_mark_eV": -7.1, "upper_mark_eV": -1.4}, "H 1s": {"electrons_per_atom": 0.3, "centre_eV": -7.25, "lower_mark_eV": -8.2, "upper_mark_eV": -4.0}}, "shares_within_0.3_eV_of_the_valence_band_top_percent": {"O 2p": 49, "Mn 3d": 47, "the rest": 5}, "shares_within_0.3_eV_of_the_conduction_band_bottom_percent": {"Mn 3d": 58, "O 2p": 35, "H 1s": 1, "the rest": 6}, "shares_of_the_highest_filled_state_percent": {"O 2p": 48, "Mn 3d": 44, "the rest": 7}, "shares_of_the_lowest_empty_state_percent": {"Mn 3d": 60, "O 2p": 31, "H 1s": 1, "the rest": 8}}, "ground_state": {"method": "r²SCAN+U", "program": "our DFT code", "energy_above_hull_meV_per_atom": 0, "magnetic_order": "antiferromagnetic"}, "notes_on_the_results": {"notes": ["The remaining notes are on the crystal's structure and ground state.", "In its magnetic order, a distortion strains the crystal by up to 0.4%, which is averaged out in the structure that is given.", "The electrons with a U may settle in several states, and this is the lowest that a search found in this cell."]}, "run_times": {"this_property": ["Our DFT code, r²SCAN+U single point with density of states (32 atoms, 75 k-points, 864-point k-mesh for the density of states, spin-polarised): 7.2 min on 16 vCPUs (AMD EPYC)."]}}